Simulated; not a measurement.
{"formula": "NiIrO4", "space_group": "Cmmm", "property": "magnetic ground state among collinear orders", "method": {"name": "r²SCAN", "program": "dft", "known_error": "On oxides and halides that come out as metals without a U in our tests, it told rightly whether a magnet has a net moment or is an antiferromagnet in 25 of 44, and gave moments to 32 of 38 that have no magnetic order. Its competing phases and elements may have used any of our builds. Put on one zero, their energies agreed within 0.13 meV per atom in nine of ten, but about one magnetic run in fifty ended in another state."}, "notes": ["The moments are spins alone, and a site's is that within a sphere whose radius is about 0.4 of its atom's shortest bond.", "A label such as O1 counts that element's sites, in the structure's order.", "The values with spin–orbit coupling rest on a further run, with no atom moved and the spins started along c. All the others leave it out.", "Plain r²SCAN's moments in the antiferromagnetic metals that we tested were about right where the measured ones are large, but 1 to 2 μB too high where those are about 2 μB or less. Plain r²SCAN also gives moments, small or large, to many metals that have no magnetic order.", "Without a U, r²SCAN can turn an insulating oxide or halide with moments into a metal."], "caution": "Some of these results are doubtful; see the notes after them.", "values": {"magnetic_order": "antiferromagnetic", "kind_of_order_is_decided_in_this_method": true, "net_moment_μB_per_formula_unit": 0.0, "site_moments_μB": {"Ni": [1.47, -1.47], "Ir": [0.23, -0.23], "O1": [0.07, -0.07], "O2": [0.1, -0.1]}, "with_spin_orbit": {"sizes_of_spin_moments_μB": {"Ni": 1.45, "Ir": 0.18}}, "without_it_on_the_same_k_points": {"sizes_of_spin_moments_μB": {"Ni": 1.47, "Ir": 0.24}}, "list_of_orders": [{"order": "the ground state's order (spins opposed in none of the Ni–Ni pairs at 3.07 Å, all at 4.45 Å and none at 6.19 Å)", "energy_meV_per_magnetic_atom": -16.9}, {"order": "spins opposed in none of the Ni–Ni pairs at 3.07 Å, half at 4.45 Å and none at 6.19 Å", "energy_meV_per_magnetic_atom": -7.4}, {"order": "parallel spins on Ni with Ir opposed", "energy_meV_per_magnetic_atom": 0}, {"order": "parallel spins", "energy_meV_per_magnetic_atom": 0.4}, {"order": "spins opposed in all of the Ni–Ni pairs at 3.07 Å, all at 4.45 Å and none at 6.19 Å", "energy_meV_per_magnetic_atom": 114}]}, "structure": {"cell": {"a": 6.186, "b": 6.419, "c": 3.067}, "sites": [["Ni", "2a", 0, 0, 0], ["Ir", "2c", 0.5, 0, 0.5], ["O", "4h", 0.2004, 0, 0.5], ["O", "4i", 0, 0.3074, 0]], "relaxed_in": "r²SCAN", "starting_structure": "a calculated one, made by putting other elements into a structure from the Materials Project or the Crystallography Open Database and relaxing it with the learned potential PET-OMat"}, "ground_state": {"method": "r²SCAN", "program": "dft", "energy_above_hull_meV_per_atom": 3}, "notes_on_the_results": {"notes": ["By their coarse meshes of k-points, the list's energies can be several meV off.", "Spins are parallel out to 3.07 Å, and opposed in all of the Ni–Ni pairs at 4.46 Å and in all at 5.41 Å. The spins form alternating (010) layers, 3.2 Å apart.", "This is the lowest state found from 11 collinear starts. The list's distances and energies, per Ni, are from rougher runs with fewer k-points, on the structure relaxed from parallel spins. With the two compared states relaxed and with the full k-points, this state lies 16.3 meV per Ni below parallel spins. The list leaves out further states, from +46 up.", "Spin–orbit coupling takes the ground state's density of states at the Fermi level from 0.26 to 0.14 per eV per atom."]}}